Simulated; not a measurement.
{"property": "how strain changes a hop's barrier", "host": "germanium", "formula": "Ge", "defect": "an interstitial Ga", "symbol": "Ga_i", "method": "Plane-wave PAW DFT, in a supercell of 256 sites with one k-point away from Γ, Gaussian smearing of 0.01 eV and no symmetry, at 0 K and without vibrations, dispersion or spin–orbit coupling. The starts are the lowest form and the highest saddle of the lowest path for long-range travel that a search with elastic bands had found in r²SCAN, without strain and with an older build. r²SCAN relaxed the atoms to 0.005 eV/Å without strain, and to 0.01 at each strain of the series. The saddle, to twice those forces, came from a minimum-mode search that tested its curvature and order once but not its ends, and was mostly followed by relaxations across that mode and our own Newton steps along it. HSE06 and PBEsol each moved the atoms again, without strain. Each method has its own lattice and elastic constants, and its cutoff's middle is 450 eV in r²SCAN, 390 eV in HSE06 and 390 eV in PBEsol. Each relaxed cell was searched for lower electronic states. A strained one starts from the unstrained structure and magnetic order, so another form may come lower under strain. Dipoles come from the stress less the perfect supercell's, averaged over the defect's own symmetry. Charged formation energies have Kumagai and Oba's correction, with r²SCAN's static permittivity and its slope in the strain. Their dipoles take the band edge's own slope, in place of the program's estimated offset. A barrier is a plain difference of energies.", "known_error": "This kind missed its check against measurements. The main methods missed five measured migration volumes, all small, by 93% of their mean size on average. Only one was in a host with a gap, germanium, where r²SCAN has the right sign but over twice the size. No saddle's anisotropy was checked. A migration volume can depend on the supercell's size, mostly in oxides and Ge. In r²SCAN a larger supercell changed 13 of 77 migration volumes by over 10% and 0.5 Å³, with a median of 19% among those. Ten of them were among the 32 in oxides, and two among the five in Ge.", "definitions": "Strain and stress are positive in tension. The conventional cell's a lies along x and its b in the plane of x and y, and tensors are listed as xx, yy, zz, yz, xz and xy. The elastic dipole is minus the formation energy's slope in the strain, with the atoms' chemical potentials fixed. The relaxation volume is that energy's slope in the pressure, where 1 Å³ is 6.24 meV/GPa. It's the crystal's change of volume at a fixed number of sites. An atom's listed neighbours are only its nearest, and may leave out bonds that are over about a tenth longer. A charged defect's values depend on where its electrons go, and have the Fermi level tied to the valence band's top unless they name the conduction band. Where a strain splits either edge, dipoles and slopes take its mean. Germanium's gap and conduction edge are taken at L, as in the real crystal, though a method can put Γ lower. The barrier is the saddle's energy over the lowest form's, which needn't lie beside it, and leaves out the defect's formation. The migration dipole is the saddle's less the mean over the lowest form's orientations, and a positive migration volume means that pressure raises the barrier. Under biaxial strain the crystal is a film on the named plane with a free face, and under uniaxial stress a bar along the named direction with free sides, both by linear elasticity. Slopes are for the printed orientation under each equivalent plane or direction. The series takes at each sign the one that lowers the energy most, as if the defect could turn, and does so for the form and the saddle separately, so it gives the easiest copy of this hop, which needn't be enough for long-range travel. The barrier's slopes hold only while a strain splits the lowest form's orientations by less than kT.", "notes": ["In this host relaxation volumes, and the slopes that follow from them, depend on the supercell's size. In r²SCAN a larger supercell changed 9 of 13 tested states' relaxation volumes in this host by 12 to 36%.", "This charge needn't be the stable one at a given Fermi level."], "host_crystal": {"space_group": "Fd-3m", "a_b_c_Å": {"r²SCAN": [5.676, 5.676, 5.676], "HSE06": [5.686, 5.686, 5.686], "PBEsol": [5.676, 5.676, 5.676]}, "volume_per_atom_Å3": {"r²SCAN": 22.86, "HSE06": 22.98, "PBEsol": 22.85}, "bulk_modulus_GPa": {"r²SCAN": 72, "HSE06": 72, "PBEsol": 68}, "elastic_constants_in_r²SCAN_GPa": {"C11": 127, "C12": 44, "C44": 67}, "band_gap_eV": {"r²SCAN": 0.43, "HSE06": 0.74, "PBEsol": 0.09}, "gap_under_pressure_meV_per_GPa": {"r²SCAN": 46.5, "HSE06": 50.6, "PBEsol": 44.1}}, "lowest_form": {"charge": 1, "net_spin_μB": 0, "structure_in_r²SCAN": {"point_group_within_0.04_Å": "-43m", "in_words": "One Ga lies between the sites, with 4 Ge at 2.59 Å and 6 Ge at 2.90 to 2.91 Å.", "nearest_atoms_Å": ["Ga 0.00 0.00 0.00", "Ge 1.50 1.50 1.50", "Ge 1.50 -1.50 -1.50", "Ge -1.50 1.50 -1.50", "Ge -1.50 -1.50 1.50", "Ge 0.00 0.00 -2.90", "Ge 2.90 0.00 0.00", "Ge -2.90 0.00 0.00", "Ge 0.00 2.90 0.00", "Ge 0.00 -2.90 0.00", "Ge 0.00 0.00 2.91"]}, "Bader_charges_and_volumes_in_r²SCAN": "Ga +0.32 e and 15.9 Å³", "elastic_dipole_eV": {"r²SCAN": [10.1, 10.1, 10.1, 0.0, 0.0, 0.0], "HSE06": [10.1, 10.1, 10.1, 0.0, 0.0, 0.0], "PBEsol": [9.4, 9.4, 9.4, 0.0, 0.0, 0.0]}, "relaxation_volume_Å3": {"r²SCAN": 22.5, "HSE06": 22.4, "PBEsol": 22.1}, "relaxation_volume_with_the_Fermi_level_at_the_conduction_band_Å3": {"r²SCAN": 29.9, "HSE06": 30.5, "PBEsol": 29.2}}, "saddle": {"charge": 1, "net_spin_μB": 0, "structure_in_r²SCAN": {"point_group_within_0.04_Å": "-3m", "in_words": "One Ga lies between the sites, with 6 Ge at 2.55 Å.", "nearest_atoms_Å": ["Ga 0.00 0.00 0.00", "Ge -0.79 -2.29 0.79", "Ge 2.29 0.79 0.79", "Ge -2.29 -0.79 -0.79", "Ge 0.79 2.29 -0.79", "Ge -0.79 0.79 -2.29", "Ge 0.79 -0.79 2.29"]}, "Bader_charges_and_volumes_in_r²SCAN": "Ga +0.28 e and 16.7 Å³", "elastic_dipole_eV": {"r²SCAN": [12.2, 12.2, 12.2, -3.9, 3.9, 3.9], "HSE06": [12.1, 12.1, 12.1, -4.2, 4.2, 4.2], "PBEsol": [11.4, 11.4, 11.4, -3.4, 3.4, 3.4]}, "relaxation_volume_Å3": {"r²SCAN": 27.3, "HSE06": 26.8, "PBEsol": 26.9}, "relaxation_volume_with_the_Fermi_level_at_the_conduction_band_Å3": {"r²SCAN": 34.7, "HSE06": 34.9, "PBEsol": 34.0}}, "hop": {"largest_moves_between_its_ends": "Ga by (-1.4, 1.4, 1.4) Å", "barrier_eV": {"r²SCAN": 1.12, "HSE06": 1.2, "PBEsol": 1.07}, "migration_dipole_eV": {"r²SCAN": [2.1, 2.1, 2.1, -3.9, 3.9, 3.9], "HSE06": [2.0, 2.0, 2.0, -4.2, 4.2, 4.2], "PBEsol": [2.0, 2.0, 2.0, -3.4, 3.4, 3.4]}, "migration_volume_Å3": {"r²SCAN": 4.8, "HSE06": 4.4, "PBEsol": 4.8}, "slopes_of_the_barrier": {"meV_per_%_of_biaxial_strain": {"(0 0 1), (0 1 0), (1 0 0)": {"r²SCAN": -28, "HSE06": -26, "PBEsol": -23}}, "meV_per_%_of_strain_under_uniaxial_stress": {"[1 1 0], [1 0 1], [0 1 -1]": {"r²SCAN": -53, "HSE06": -55, "PBEsol": -47}, "[1 -1 0], [1 0 -1], [0 1 1]": {"r²SCAN": 26, "HSE06": 30, "PBEsol": 24}}}, "classical_rates_with_an_assumed_prefactor_of_1e13_per_s": {"at_400_°C": {"log10_of_hops_per_s": {"r²SCAN": 4.6, "HSE06": 4.1, "PBEsol": 5.0}, "factor_at_1_GPa_of_pressure": {"r²SCAN": 0.6, "HSE06": 0.62, "PBEsol": 0.6}, "range_of_the_methods_in_decades": 0.9}}}, "agreement_of_the_methods": "Each of the defect's volumes and slopes has 3 methods. Of the 8 that aren't close to zero, they agree on every sign, and their range is a median 6% of the largest size. With r²SCAN in a supercell of 440 sites with its own shape and k-point, the migration volume is 4.2 Å³ against 4.8, which differs by 2% of the host's volume per atom. Its dipole's components change by up to 0.4 eV and its principal values by 1.0, of at most 6.0. The barrier there is 1.12 eV again.", "series_in_r²SCAN": {"hydrostatic_pressure": {"volume_change_%": [-1.5, 0.0, 1.5], "pressure_GPa": [1.12, 0.0, -1.04], "lowest_form": {"mean_distance_from_Ga_to_its_4_nearest_Ge_Å": [2.583, 2.591, 2.599]}, "saddle": {"mean_distance_from_Ga_to_its_6_nearest_Ge_Å": [2.543, 2.553, 2.563]}, "barrier_eV": [1.15, 1.119, 1.086]}, "biaxial_strain_on_(0 0 1)_unless_another_is_named": {"strain_%": [-2.0, -1.0, 0.0, 1.0, 2.0], "stress_GPa": [-3.03, -1.46, 0.0, 1.35, 2.52], "volume_change_per_unit_strain": 1.3, "lowest_form": {"mean_distance_from_Ga_to_its_4_nearest_Ge_Å": [2.576, 2.583, 2.591, 2.599, 2.607]}, "saddle": {"mean_distance_from_Ga_to_its_6_nearest_Ge_Å": [2.535, 2.544, 2.553, 2.561, 2.57]}, "barrier_eV": [1.158, 1.142, 1.119, 1.087, 1.048]}, "uniaxial_stress_along_[1 1 0]_unless_another_is_named": {"strain_%": [-1.0, 0.0, 1.0], "stress_GPa": [-1.42, 0.0, 1.34], "volume_change_per_unit_strain": 0.64, "lowest_form": {"mean_distance_from_Ga_to_its_4_nearest_Ge_Å": [2.587, 2.591, 2.595]}, "saddle": {"direction": ["[1 -1 0]", null, "[1 1 0]"], "mean_distance_from_Ga_to_its_6_nearest_Ge_Å": [2.551, 2.553, 2.56]}, "barrier_eV": [1.092, 1.119, 1.063]}}, "run_times": ["r²SCAN relaxation and search for lower states of the perfect supercell, in the DFT code, 2 runs (256 to 440 atoms): 252 to 864 s each on 32 vCPUs (AMD EPYC).", "r²SCAN relaxation and search for lower states, in the DFT code, 2 runs (257 to 441 atoms): 456 to 2,199 s each on 32 vCPUs (AMD EPYC, Intel Xeon).", "r²SCAN relaxations and searches for lower states under strain of the perfect supercell, in the DFT code, 4 runs (256 atoms): 372 to 753 s each on 32 vCPUs (AMD EPYC).", "r²SCAN relaxations and searches for lower states under strain, in the DFT code (257 atoms): 2,615 s on 32 vCPUs (AMD EPYC).", "r²SCAN saddle search and search for lower states, in the DFT code, 2 runs (257 to 441 atoms): 2,048 to 3,926 s each on 32 vCPUs (AMD EPYC, Intel Xeon).", "r²SCAN saddle searches and searches for lower states under strain, in the DFT code (257 atoms): 4,758 s on 32 vCPUs (Intel Xeon).", "HSE06 relaxation and search for lower states of the perfect supercell, in the DFT code (256 atoms): 84 s on one H200.", "HSE06 relaxation and search for lower states, in the DFT code (257 atoms): 80 s on one H200.", "HSE06 saddle search and search for lower states, in the DFT code (257 atoms): 91 s on one H200.", "PBEsol relaxation and search for lower states of the perfect supercell, in the DFT code (256 atoms): 150 s on 32 vCPUs (AMD EPYC).", "PBEsol relaxation and search for lower states, in the DFT code (257 atoms): 222 s on 32 vCPUs (AMD EPYC).", "PBEsol saddle search and search for lower states, in the DFT code (257 atoms): 228 s on 32 vCPUs (AMD EPYC).", "r²SCAN relaxation and search for lower states, in the DFT code, in which at least one calculation stopped for want of memory (441 atoms): 609 s on 32 vCPUs (AMD EPYC).", "r²SCAN saddle search and search for lower states, in the DFT code, in which at least one calculation stopped for want of memory (441 atoms): 659 s on 32 vCPUs (AMD EPYC)."]}